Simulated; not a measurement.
{"formula": "Mg5Pt4Ag", "space_group": "P4/mmm", "property": "electric field gradients and quadrupole couplings", "method": {"name": "r²SCAN", "program": "dft", "known_error": "These runs use's own PAW data, which differ from the ground state's."}, "notes": ["The gradients are for atoms at rest. Vzz is the tensor's principal value of largest size. A coupling is the size of eQVzz/h, for the isotope's tabulated quadrupole moment Q (Stone, IAEA, INDC(NDS)-0833, 2021). A site's number counts its element's sites in the structure's order.", "Spin–orbit coupling is left out, which can move the gradients at and beside Pt. In our tests it moved some heavy elements' by next to nothing, and Bi's in Bi₂Se₃ by over half."], "caution": "Some of these results are doubtful; see the notes after them.", "structure": {"cell": {"a": 3.012, "c": 17.597}, "sites": [["Mg", "1a", 0, 0, 0], ["Mg", "2g", 0, 0, 0.194], ["Mg", "2g", 0, 0, 0.3866], ["Pt", "2h", 0.5, 0.5, 0.0973], ["Pt", "2h", 0.5, 0.5, 0.2926], ["Ag", "1d", 0.5, 0.5, 0.5]], "relaxed_in": "r²SCAN", "starting_structure": "a calculated one from the Alexandria database"}, "values": {"sites": {"Mg1": {"Vzz_1e21_V_per_m2": -0.49, "asymmetry": 0.0, "isotope": "25Mg", "quadrupole_coupling_size_MHz": 2.36, "highest_NQR_line_MHz": 0.707}, "Mg2": {"Vzz_1e21_V_per_m2": -0.45, "asymmetry": 0.0, "isotope": "25Mg", "quadrupole_coupling_size_MHz": 2.16, "highest_NQR_line_MHz": 0.648}, "Mg3": {"Vzz_1e21_V_per_m2": -0.12, "asymmetry": 0.0, "isotope": "25Mg", "quadrupole_coupling_size_MHz": 0.578, "highest_NQR_line_MHz": 0.174}, "Pt1": {"Vzz_1e21_V_per_m2": 15.1, "asymmetry": 0.0, "Vzz_axis": "along c"}, "Pt2": {"Vzz_1e21_V_per_m2": 14.0, "asymmetry": 0.0, "Vzz_axis": "along c"}, "Ag": {"Vzz_1e21_V_per_m2": 4.26, "asymmetry": 0.0}}}, "ground_state": {"method": "r²SCAN", "program": "dft", "energy_above_hull_meV_per_atom": 11, "magnetic_order": "none"}, "notes_on_the_results": {"notes": ["By Löwdin's projections in the DFT code, Pt1's d orbitals hold 9.41 electrons, and dxy + dx²−y² − (dxz + dyz)/2 − dz² is −0.07, with z along the axis of Vzz; Pt2's d orbitals hold 9.41 electrons, and dxy + dx²−y² − (dxz + dyz)/2 − dz² is −0.07, with z along the axis of Vzz. These counts move charge from anions to cations, so they compare only between sites with like neighbours, and to about 0.03 electron. A positive imbalance makes Vzz more positive, but uneven p orbitals, which aren't counted, often outweigh it.", "The gradient at Pt1 and Pt2 is what is left of large parts that cancel.", "At Mg1, Mg2, Mg3 and Ag, a coarser mesh of k-points may change the gradient by up to a quarter, or by 0.04 × 10²¹ V/m² where it is small.", "We haven't compared a gradient at Pt1 and Pt2 with measurement, so the known error doesn't cover it."]}, "run_times": {"this_property": ["r²SCAN single point with electric field gradients (10 atoms, 2,400 k-points): 55 s on 4 vCPUs (Intel Xeon).", "r²SCAN single point with electric field gradients on a coarser k-mesh as a check (10 atoms, 1,156 k-points): 62 s on 4 vCPUs (Intel Xeon).", "r²SCAN single point (10 atoms, 512 k-points): 20 s on 4 vCPUs (AMD EPYC).", "Together these used 9.1 vCPU-minutes."]}}